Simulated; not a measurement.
{"title": "the dangling bond of (*Si)(*SiH)₂Si• taking F from NF₃, on Si(110), with one H on each top Si atom", "sort": "a dangling bond's halogenation", "process": "chemical etching, by neutral molecules or atoms in a vacuum, with no ions, light or solvent", "equation": "(*Si)(*SiH)₂Si• + NF₃(g) → (*Si)(*SiH)₂SiF + NF₂(g)", "notation": "A star marks an atom that is bound to the rest of the solid, a dot a dangling bond, and (g) one molecule or atom in the gas.", "surface": "Si(110), with one H on each top Si atom. On the reacting Si atom, H was taken off, which leaves a dangling bond.", "molecules": ["NF₃, nitrogen trifluoride"], "series": [{"series": "A dangling bond takes a halogen from a molecule (the surface: Si(110), with one H on each top Si atom; the site: 1; the atom's end groups: none; the atom's bonds to the solid: 3)", "what_changes": "the etchant", "here": "NF₃"}, {"series": "A dangling bond takes a halogen from a molecule (the etchant: NF₃; the atom's end groups: none; the atom's bonds to the solid: 3)", "what_changes": "the surface and its site", "here": "Si(110), with one H on each top Si atom; site 1; (*Si)(*SiH)₂Si"}], "method": {"slab": "The slab was cut from the bulk crystal, with 5 atomic layers and an H-capped back. The lowest layer and its H are held. For this record DFT relaxed all but the 24 held atoms of the slab's 83 (Si₆₀H₂₃), in a periodic cell of 11.53 by 10.87 Å at 90° (1.25 nm²) that is 27.5 Å high. The cell's sides and the held atoms' places were set beforehand, with our DFT code, another plane-wave PAW code.", "dft": "Plane-wave PAW DFT in VASP 6.6.1, with a cutoff of 500 eV, a 2×2 mesh of k-points shifted from Γ by 0.5 and 0.5 of a step, Gaussian smearing of 0.01 eV and a dipole correction. Each gas is one molecule in a box, at the same cutoff. The PAW datasets are VASP's F_GW_new, H_GW, N_GW_new and Si, whose projectors are applied in real space on slabs. Structures were converged on r²SCAN+rVV10's own forces, to 0.03 eV/Å unless a doubt says otherwise, by our optimiser, in which a learned potential only chooses the next point. Each energy is then a single point from a fresh start, with its total moment held at a whole number. Where a closed shell on a slab had orbitals that polarise easily, or a narrow gap, a start with opposed moments was tried too, and a triplet if that won, if the gap was narrow or, in r²SCAN+rVV10, if one atom had filled and empty levels close together. A molecule with a small gap was tried at other total moments. Other methods began from r²SCAN+rVV10's moments, and on a slab kept an open shell's total. The lowest state is given, and that search can miss a lower one. The values in HSE06-D3(BJ), rev-vdW-DF2 and RPBE are such single points on r²SCAN+rVV10's structures, and not those methods' own minima or saddles. RPBE has no dispersion term, so can put a state that dispersion binds, as it does a large adsorbed molecule, far too high. Short launches in RPBE start each run, seed its spins, and print the charges of r²SCAN+rVV10's orbitals, which they then hold still. Their energies and forces, of which VASP can warn, aren't used. HSE06's exact exchange is on VASP's coarser grid (PRECFOCK = Fast), which by an estimate puts about 1% of such cases off by 0.02 to 0.05 eV, or over 10% of a small value.", "search": "Paths were searched with the potential PET-MAD (PET-MAD-S 1.6, learned from r²SCAN without spin), with D3(BJ) added. From 1 choice of reacting atoms it relaxed 112 poses with the bonds half made, tried to climb from 16 of them to saddles, and drove the bonds from 10 other starts, and found 13 paths, repeats included. 5 of the lowest paths were then tried in DFT. The record gives one that runs downhill from the gas if there is one, and otherwise the lowest, preferring those without side reactions. Each saddle has a negative curvature in DFT, and was followed down on both sides. A lower path, or another reaction altogether, may exist. Any barrier between the gas and the path's start wasn't searched for in DFT. Beside those counts, a second search from 40 new starts, with another learned potential, offered DFT no further path. The lowest product was also sought by a second search, from new starts.", "clusters": "A value “on a cluster” is the slab's in HSE06-D3(BJ), plus the named method's less HSE06-D3(BJ)'s on H9F3NSi4, which is cut from each structure around the reacting atoms, with H on its 7 cut bonds. A gas is its own cluster. Those runs are PySCF's, all-electron and scalar-relativistic (X2C), with density fitting and no counterpoise correction. The functionals are in x2c-TZVPPall with added diffuse functions, and the VV10 and rVV10 terms are evaluated on densities that were converged without them. CCSD(T) is on restricted Hartree–Fock orbitals in x2c-TZVPPall, with a frozen core, and without the empty natural orbitals that MP2 and HSE06 hardly fill. MP2 adds those orbitals and the step to x2c-QZVPPall with diffuse functions, without extrapolating. Whatever the cluster leaves out, such as most of a molecule's binding by dispersion, stays the hybrid's. As a test of the cut, the change from r²SCAN+rVV10 to HSE06-D3(BJ) in the barrier differs by 0.01 eV between cluster and slab, or 5% of that value. In six steps of deposition, ωB97M-V's values on a cluster lay a mean 0.07 eV (6%) from its values on the whole slab in our DFT code, mostly binding more, and 0.19 eV (25%) for one adsorption.", "zero_point_terms": "They are harmonic, from the vibrations of 10 atoms at and around the reacting bonds, with all the others held. DFT's are from central differences of 0.03 Å, which soften the turning of an X–H, so that a free H₂'s or HF's reads up to about 200i cm⁻¹. "}, "known_errors": ["For five abstractions of H from silanes and germane by H or Br atoms in the gas, whose measured activation energies are 0.03 to 0.22 eV, r²SCAN+rVV10 and HSE06-D3(BJ) gave no barrier, and CCSD(T) on r²SCAN+rVV10's paths was 67% too low, so all missed our mark. These checks, and any counts of repeated searches, are from calculations in our DFT code, another code. The quickest 26 of 28 steps that were searched afresh in both codes had the same sort of outcome, though in one a search found only a part of the path. Their r²SCAN+rVV10 barriers and other energies differed by a mean 0.018 eV (under 2%), and by at most 0.05 eV but for two reaction energies (0.13 and 0.28 eV), whose searches probably found different products. The other 2 weren't compared.", "In a random 44 steps with a whole barrier, a harder search from another seed moved that by a mean 0.04 eV (3%), and lowered no highest saddle by over 0.05 eV, but in two it found only a barrier 0.3 or 0.5 eV (5 or 48%) higher. Of eight with a partial or stray path, it lowered one by 1.05 eV (75% of those barriers' mean). Of 11 with no barrier, it gave a saddle in one. ", "Energies are electronic ones, extrapolated to no smearing, with no zero-point, thermal or entropy terms and no spin–orbit coupling. They hold for this slab and coverage, and the slab's size wasn't varied for this case."], "doubts": ["Semilocal DFT spreads an unpaired electron too widely, which usually lowers a radical's barriers, and can remove them."], "reacting_bonds": {"mechanism_searched": "The reacting Si atom takes F from the molecule, whose rest leaves as a radical.", "site_and_mechanism": "directly", "bonds_to_form": ["Si49–F85"], "bonds_to_break": ["F85–N84"]}, "outcome": "One saddle was found on the path. The step's largest rise is from the path's end to the products apart.", "values": [{"quantity": "barrier", "definition": "The energy of the saddle less that of the path's start.", "eV": {"r²SCAN+rVV10": 0.11, "CCSD(T) on a cluster": 0.31, "HSE06-D3(BJ)": 0.25, "rev-vdW-DF2": 0.01, "RPBE": 0.11, "ωB97M-V on a cluster": 0.31}, "agreement": "The slab's 3 methods with dispersion span 0.24 eV, or 218% of r²SCAN+rVV10's value.", "zero_point_term_to_add_eV": {"r²SCAN+rVV10": -0.05}}, {"quantity": "saddle's energy from the gas", "definition": "The energy of the saddle less that of the reactants apart. It's negative where the saddle lies below the gas's level.", "eV": {"r²SCAN+rVV10": -0.03, "CCSD(T) on a cluster": 0.22, "HSE06-D3(BJ)": 0.15, "rev-vdW-DF2": -0.11, "RPBE": 0.18, "ωB97M-V on a cluster": 0.22}, "agreement": "The slab's 3 methods with dispersion disagree on the sign, and span 0.26 eV. CCSD(T) on a cluster has the opposite sign to r²SCAN+rVV10. ωB97M-V on a cluster has the opposite sign to r²SCAN+rVV10.", "zero_point_term_to_add_eV": {"r²SCAN+rVV10": -0.04}}, {"quantity": "reverse barrier", "definition": "The energy of the saddle less that of the path's end.", "eV": {"r²SCAN+rVV10": 3.34, "CCSD(T) on a cluster": 3.64, "HSE06-D3(BJ)": 3.43, "rev-vdW-DF2": 3.03, "RPBE": 3.11, "ωB97M-V on a cluster": 3.63}, "agreement": "The slab's 3 methods with dispersion span 0.40 eV, or 12% of r²SCAN+rVV10's value.", "zero_point_term_to_add_eV": {"r²SCAN+rVV10": -0.02}}, {"quantity": "largest rise", "definition": "Each method's own largest rise from one state to a later one, between the reactants and the products, among the states that it calculated. In r²SCAN+rVV10 it's from the path's end to the products apart.", "eV": {"r²SCAN+rVV10": 0.14, "CCSD(T) on a cluster": 0.31, "HSE06-D3(BJ)": 0.25, "rev-vdW-DF2": 0.12, "RPBE": 0.18, "ωB97M-V on a cluster": 0.31}, "agreement": "The slab's 3 methods with dispersion span 0.13 eV, or 93% of r²SCAN+rVV10's value.", "zero_point_term_to_add_eV": {"r²SCAN+rVV10": -0.02}}, {"quantity": "adsorption energy", "definition": "The energy of the path's start less that of the reactants apart. It's negative where the gas binds, before it reacts. Only places near the reacting sites were searched.", "eV": {"r²SCAN+rVV10": -0.14, "CCSD(T) on a cluster": -0.1, "HSE06-D3(BJ)": -0.1, "rev-vdW-DF2": -0.13, "RPBE": 0.07, "ωB97M-V on a cluster": -0.09}, "agreement": "The slab's 3 methods with dispersion agree on the sign, and span 0.04 eV, or 29% of r²SCAN+rVV10's value. RPBE, without dispersion, has the opposite sign to r²SCAN+rVV10.", "zero_point_term_to_add_eV": {"r²SCAN+rVV10": 0.01}}, {"quantity": "reaction energy", "definition": "The energy of the products apart less that of the reactants apart. It's negative where the step releases energy. The surface after was relaxed from this path's end, and may not be in its lowest form.", "eV": {"r²SCAN+rVV10": -3.24, "CCSD(T) on a cluster": -3.33, "HSE06-D3(BJ)": -3.17, "rev-vdW-DF2": -3.02, "RPBE": -2.98, "ωB97M-V on a cluster": -3.3}, "agreement": "The slab's 3 methods with dispersion agree on the sign, and span 0.22 eV, or 7% of r²SCAN+rVV10's value. RPBE, without dispersion, has the same sign as r²SCAN+rVV10.", "zero_point_term_to_add_eV": {"r²SCAN+rVV10": -0.04}}, {"quantity": "reaction energy before anything leaves", "definition": "The energy of the path's end less that of the reactants apart.", "eV": {"r²SCAN+rVV10": -3.38, "CCSD(T) on a cluster": -3.43, "HSE06-D3(BJ)": -3.28, "rev-vdW-DF2": -3.14, "RPBE": -2.93, "ωB97M-V on a cluster": -3.41}, "agreement": "The slab's 3 methods with dispersion agree on the sign, and span 0.24 eV, or 7% of r²SCAN+rVV10's value. RPBE, without dispersion, has the same sign as r²SCAN+rVV10.", "zero_point_term_to_add_eV": {"r²SCAN+rVV10": -0.02}}, {"quantity": "desorption energy of what leaves", "definition": "The energy of the products apart less that of the path's end. It includes the surface's relaxation afterwards, and no barrier to it was searched for.", "eV": {"r²SCAN+rVV10": 0.14, "CCSD(T) on a cluster": 0.1, "HSE06-D3(BJ)": 0.1, "rev-vdW-DF2": 0.12, "RPBE": -0.05, "ωB97M-V on a cluster": 0.11}, "agreement": "The slab's 3 methods with dispersion agree on the sign, and span 0.04 eV, or 29% of r²SCAN+rVV10's value. RPBE, without dispersion, has the opposite sign to r²SCAN+rVV10.", "zero_point_term_to_add_eV": {"r²SCAN+rVV10": -0.02}}], "rate_constants": {"about": "log₁₀ of rates in s⁻¹ over one saddle at one site, by harmonic transition-state theory. Each takes its method's energies, and r²SCAN+rVV10's quantum vibrations of the atoms that the zero-point terms cover, with those under 50 cm⁻¹ raised to that. The spread is that of the methods with dispersion. It isn't the whole error, since tunnelling, other paths, anharmonic motion and the other atoms' entropy are left out. None is given where a barrier is too low for the theory, or from a molecule that the method binds by under 3kT. They haven't been checked against measurements, and aren't rates of growth or etching.", "tables": [{"of": "From the gas over the saddle. It's for a free site and an ideal gas at 1 Torr, and holds while adsorbed molecules mostly desorb again. None is given where they would mostly fill the site.", "rates": [{"celsius": 25, "log10_per_second": {"r²SCAN+rVV10": 3.1, "CCSD(T) on a cluster": -1.2, "HSE06-D3(BJ)": 0.0, "rev-vdW-DF2": 4.5, "RPBE": -0.5, "ωB97M-V on a cluster": -1.1}, "spread_in_decades": 5.7}, {"celsius": 250, "log10_per_second": {"r²SCAN+rVV10": 3.2, "CCSD(T) on a cluster": 0.7, "HSE06-D3(BJ)": 1.4, "rev-vdW-DF2": 3.9, "RPBE": 1.1, "ωB97M-V on a cluster": 0.8}, "spread_in_decades": 3.2}, {"celsius": 600, "log10_per_second": {"r²SCAN+rVV10": 3.4, "CCSD(T) on a cluster": 2.0, "HSE06-D3(BJ)": 2.4, "rev-vdW-DF2": 3.9, "RPBE": 2.2, "ωB97M-V on a cluster": 2.0}, "spread_in_decades": 1.9}]}, {"of": "From the path's start over the saddle. The molecule can desorb instead, so this doesn't rank gases by how readily they react.", "rates": [{"celsius": 25, "log10_per_second": {"r²SCAN+rVV10": 11.5, "CCSD(T) on a cluster": 8.0, "HSE06-D3(BJ)": 9.1, "rev-vdW-DF2": null, "RPBE": null, "ωB97M-V on a cluster": 8.1}}]}, {"of": "Backwards from the path's end over the saddle. The molecule can desorb instead, so this doesn't rank gases by how readily they react.", "rates": [{"celsius": 25, "log10_per_second": {"r²SCAN+rVV10": -43.9, "CCSD(T) on a cluster": -49.0, "HSE06-D3(BJ)": -45.3, "rev-vdW-DF2": -38.5, "RPBE": null, "ωB97M-V on a cluster": -48.6}, "spread_in_decades": 10.5}]}]}, "notes": ["A separate search over sites and conformers found no product of this equation alone that lies more than 0.05 eV below this path's."], "states": {"about": "All of these are r²SCAN+rVV10's, unless a key names another method. An atom's number is its place in the cell, and a bonded neighbour is any atom within about 1.3 times the sum of the covalent radii, which at a saddle can be a mere contact. Energies count from the surface before the step, with any arriving gas far away. An imaginary wavenumber is from DFT's curvature along a direction that the optimiser's model gave, so its size is roughly a lower limit. Stiff vibrations are the harmonic ones above 1300 cm⁻¹, of the atoms around the reacting bonds alone. An atom's moment is that within its Voronoi cell. A slab's gap and edges are those of the whole thin slab at its k-points, surface states and underside included, so they aren't the material's own. Those points omit Γ, so they can overstate even the slab's gap, and serve only to compare states. Where a molecule has no bound empty level, its LUMO is a state of its box. The dipole is the whole cell's, and is positive where its positive end is on top. Bader's charges are left out where their basins were doubtful, and on a slab with covalent bonds between like atoms, where their signs can mislead. Hirshfeld's are on another scale, and are usually several times smaller. ", "in_order": [{"state": "the surface before the step", "is": "a minimum", "stiff_vibrations_per_cm": [2150, 2152], "bonded_neighbours_Å": {"Si49": "Si58 2.33, Si56 2.33, Si46 2.33"}, "hirshfeld_charges_e": {"Si49": 0.02}, "moments_muB": {"cell": 1.0, "Si49": 0.66}, "gap_eV": {"r²SCAN+rVV10": 1.21, "HSE06-D3(BJ)": 1.57}, "band_edges_from_the_vacuum_eV": {"r²SCAN+rVV10": {"highest_filled": -5.07, "lowest_empty": -3.87}, "HSE06-D3(BJ)": {"highest_filled": -5.28, "lowest_empty": -3.71}}, "dipole_e_Å": -0.01}, {"state": "the arriving gas", "is": "a molecule of NF₃", "lengths_Å": {"F85–N84": 1.38}, "bonded_neighbours_Å": {"N84": "F87 1.38, F86 1.38, F85 1.38", "F85": "N84 1.38"}, "hirshfeld_charges_e": {"N84": 0.21, "F85": -0.07}, "homo_lumo_gap_eV": {"r²SCAN+rVV10": 8.01, "HSE06-D3(BJ)": 9.67}}, {"state": "the path's start", "is": "a minimum", "energy_eV": -0.14, "lengths_Å": {"Si49–F85": 3.71, "F85–N84": 1.39}, "stiff_vibrations_per_cm": [2150, 2152], "bonded_neighbours_Å": {"Si49": "Si56 2.33, Si58 2.33, Si46 2.33", "N84": "F87 1.38, F85 1.39, F86 1.39", "F85": "N84 1.39"}, "hirshfeld_charges_e": {"Si49": 0.02, "N84": 0.21, "F85": -0.06}, "moments_muB": {"cell": 1.0, "Si49": 0.63}, "gap_eV": {"r²SCAN+rVV10": 1.19, "HSE06-D3(BJ)": 1.56}, "dipole_e_Å": 0.04}, {"state": "the saddle", "is": "a saddle", "energy_eV": -0.03, "lengths_Å": {"Si49–F85": 2.62, "F85–N84": 1.53}, "angles_deg": {"N84–F85–Si49": 175}, "imaginary_wavenumber_per_cm": 410, "stiff_vibrations_per_cm": [2150, 2152], "bonded_neighbours_Å": {"Si49": "Si56 2.32, Si58 2.32, Si46 2.32", "N84": "F87 1.37, F86 1.37, F85 1.53", "F85": "N84 1.53"}, "hirshfeld_charges_e": {"Si49": 0.05, "N84": 0.2, "F85": -0.12}, "moments_muB": {"cell": 1.0, "Si49": 0.5, "N84": 0.14}, "gap_eV": {"r²SCAN+rVV10": 1.07, "HSE06-D3(BJ)": 1.42}, "dipole_e_Å": 0.0}, {"state": "the path's end", "is": "a minimum", "energy_eV": -3.38, "lengths_Å": {"Si49–F85": 1.63, "F85–N84": 3.0}, "stiff_vibrations_per_cm": [2147, 2149], "bonded_neighbours_Å": {"Si49": "F85 1.63, Si58 2.35, Si56 2.35, Si46 2.35", "N84": "F87 1.35, F86 1.36", "F85": "Si49 1.63"}, "hirshfeld_charges_e": {"Si49": 0.17, "N84": 0.12, "F85": -0.19}, "moments_muB": {"cell": 1.0, "N84": 0.79}, "gap_eV": {"r²SCAN+rVV10": 1.59, "HSE06-D3(BJ)": 2.3}, "dipole_e_Å": -0.09}, {"state": "the surface after the step", "is": "a minimum", "lengths_Å": {"Si49–F85": 1.62}, "stiff_vibrations_per_cm": [2147, 2150], "bonded_neighbours_Å": {"Si49": "F85 1.62, Si58 2.34, Si56 2.34, Si46 2.35", "F85": "Si49 1.62"}, "hirshfeld_charges_e": {"Si49": 0.18, "F85": -0.19}, "gap_eV": {"r²SCAN+rVV10": 2.08, "HSE06-D3(BJ)": 2.51}, "band_edges_from_the_vacuum_eV": {"r²SCAN+rVV10": {"highest_filled": -5.45, "lowest_empty": -3.37}, "HSE06-D3(BJ)": {"highest_filled": -5.69, "lowest_empty": -3.18}}, "dipole_e_Å": -0.1}, {"state": "the leaving gas", "is": "a molecule of NF₂", "bonded_neighbours_Å": {"N84": "F86 1.36, F87 1.36"}, "hirshfeld_charges_e": {"N84": 0.12}, "moments_muB": {"molecule": 1.0, "N84": 0.79}, "homo_lumo_gap_eV": {"r²SCAN+rVV10": 3.43, "HSE06-D3(BJ)": 5.03}}]}, "structures": {"about": "Positions in Å of the reacting groups and the atoms that hold them, with the vacuum along +z. The minima and saddles are r²SCAN+rVV10's. The slab is periodic in its plane, so two bonded atoms may be printed a cell apart.", "the path's start": "Si46 5.77 2.72 12.96; Si49 5.76 4.12 14.81; Si56 3.84 5.43 14.88; Si58 7.69 5.43 14.88; N84 5.33 1.20 18.88; F85 5.65 2.20 17.99; F86 5.67 0.06 18.16; F87 3.95 1.17 18.81", "the saddle": "Si46 5.77 2.70 12.95; Si49 5.77 4.14 14.79; Si56 3.84 5.43 14.87; Si58 7.70 5.43 14.87; N84 5.48 2.18 18.43; F85 5.64 2.84 17.06; F86 5.73 0.87 18.11; F87 4.12 2.19 18.55", "the path's end": "Si46 5.77 2.71 12.95; Si49 5.77 4.09 14.85; Si56 3.84 5.43 14.88; Si58 7.70 5.43 14.87; N84 5.80 1.57 18.72; F85 5.78 3.13 16.16; F86 5.77 0.34 18.13; F87 4.51 2.00 18.60"}, "run_times": ["search for the step's paths with the learned potential PET-MAD and D3(BJ) (87 atoms): 1,976 s on 16 vCPUs (AMD EPYC).", "starts for a second search with the learned potential PET-MAD and D3(BJ) (87 atoms): 308 s on 8 vCPUs (AMD EPYC).", "searches for saddles and their ends with a learned potential, and not DFT (87 atoms): 40 s on one shared H100.", "search for the lowest product with the learned potential PET-MAD and D3(BJ) (87 atoms): 84 s on 16 vCPUs (Intel Xeon).", "first guesses at the step's saddles with the learned potential PET-MAD and D3(BJ) (87 atoms): 312 s on 16 vCPUs (AMD EPYC).", "relaxations with a learned potential, and not DFT (84 atoms): 5 s on one shared H100.", "checks of the proposed structures with the learned potential PET-MAD and D3(BJ) (87 atoms): 52 s on 8 vCPUs (AMD EPYC).", "single points of a molecule or a capped cluster in HSE06-D3(BJ), ωB97M-V, r²SCAN+rVV10, in a triple-zeta basis, in PySCF, 7 runs (3 to 17 atoms): 16 to 368 s each on 8 vCPUs (AMD EPYC, Intel Xeon).", "CCSD(T) of a molecule or a capped cluster in a triple-zeta basis, with MP2 in a quadruple-zeta one, in PySCF, 4 runs (13 to 17 atoms): 196 to 3,361 s each on 16 vCPUs (AMD EPYC, Intel Xeon).", "CCSD(T) of a molecule or a capped cluster in a triple-zeta basis, with MP2 in a quadruple-zeta one, in PySCF, 3 runs (3 to 14 atoms): 25 to 105 s each on 8 vCPUs (AMD EPYC)."]}